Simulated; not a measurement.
{"formula": "MgZnAl2", "space_group": "I-4m2", "property": "electric field gradients and quadrupole couplings", "method": {"name": "r²SCAN", "program": "dft", "known_error": "In our tests on 74 crystals, 83 quadrupole couplings of various elements lay typically 10% from the measured ones, and within 25% four times in five, though small ones can be far off."}, "notes": ["The gradients are for atoms at rest. Vzz is the tensor's principal value of largest size. A coupling is the size of eQVzz/h, for the isotope's tabulated quadrupole moment Q (Stone, IAEA, INDC(NDS)-0833, 2021). A site's number counts its element's sites in the structure's order."], "caution": "Some of these results are doubtful; see the notes after them.", "values": {"sites": {"Mg": {"Vzz_1e21_V_per_m2": -0.08, "asymmetry": 0.0, "isotope": "25Mg", "quadrupole_coupling_size_MHz": 0.403, "highest_NQR_line_MHz": 0.121}, "Zn": {"Vzz_1e21_V_per_m2": 0.44, "asymmetry": 0.0, "isotope": "67Zn", "quadrupole_coupling_size_MHz": 1.3, "highest_NQR_line_MHz": 0.391}, "Al1": {"Vzz_1e21_V_per_m2": 0.87, "asymmetry": 0.0, "Vzz_axis": "along c", "isotope": "27Al", "quadrupole_coupling_size_MHz": 3.08, "highest_NQR_line_MHz": 0.925}, "Al2": {"Vzz_1e21_V_per_m2": -0.65, "asymmetry": 0.0, "Vzz_axis": "along c", "isotope": "27Al", "quadrupole_coupling_size_MHz": 2.31, "highest_NQR_line_MHz": 0.692}}}, "structure": {"cell": {"a": 4.097, "c": 8.063}, "sites": [["Mg", "2a", 0, 0, 0], ["Zn", "2c", 0, 0.5, 0.25], ["Al", "2b", 0, 0, 0.5], ["Al", "2d", 0, 0.5, 0.75]], "relaxed_in": "r²SCAN", "starting_structure": "a calculated one from the Alexandria database"}, "ground_state": {"method": "r²SCAN", "program": "dft", "energy_above_hull_meV_per_atom": 90, "magnetic_order": "none"}, "notes_on_the_results": {"notes": ["By Löwdin's projections, Al1's p orbital along the axis of Vzz holds 0.84 electrons, and the two across it 0.96 each on average; Al2's p orbital along the axis of Vzz holds 0.90 electrons, and the two across it 0.95 each on average. These counts move charge from anions to cations, so they compare only between sites with like neighbours, and to about 0.03 electron. In our tests an imbalance of under 0.2 electron followed the gradient poorly.", "At Mg and Zn, a coarser mesh of k-points may change the gradient by up to a quarter, or by 0.04 × 10²¹ V/m² where it is small."]}, "run_times": {"this_property": ["r²SCAN single point with electric field gradients (4 atoms, 16,000 k-points): 16 s on 16 vCPUs (Intel Xeon).", "r²SCAN single point with electric field gradients (4 atoms, 5,488 k-points): 30 s on 4 vCPUs (Intel Xeon).", "r²SCAN single point (4 atoms, 3,456 k-points): 25 s on 4 vCPUs (Intel Xeon).", "Together these used 7.9 vCPU-minutes."]}}